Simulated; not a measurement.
{"formula": "ScRuIr2B", "space_group": "P4/mmm", "property": "Bader charges", "method": {"name": "r²SCAN, with Bader's analysis of the density", "program": "our DFT code", "known_error": "In our tests on over 100 crystals, our DFT code's and VASP's mean charges of an element differed by 0.01 e in the median, and by about 0.3 e at most, in perchlorates, where our DFT code's match a calculation with all the electrons."}, "notes": ["A Bader charge is not an oxidation state: in a salt it's usually smaller, and in an alloy it also counts how the atoms share the space.", "Our own script averages the atoms' charges, and gives any maximum of the density on a bond between two like atoms of a non-metal or metalloid to those atoms.", "Electrons between the atoms, as in an electride, count as an atom's unless the density has a maximum there.", "The values leave out spin–orbit coupling."], "values": {"mean_charges_e": {"Sc": 1.7, "Ru": -0.21, "Ir": -0.73, "B": -0.03}, "mean_basin_volumes_Å3": {"Sc": 9.7, "Ru": 16.3, "Ir": 18.7, "B": 5.6}}, "structure": {"cell": {"a": 4.087, "c": 4.135}, "sites": [["Sc", "1a", 0, 0, 0], ["Ru", "1c", 0.5, 0.5, 0], ["Ir", "2e", 0, 0.5, 0.5], ["B", "1d", 0.5, 0.5, 0.5]], "relaxed_in": "r²SCAN", "starting_structure": "a calculated one from the Alexandria database"}, "ground_state": {"method": "r²SCAN", "program": "our DFT code", "energy_above_hull_meV_per_atom": 87, "magnetic_order": "none"}, "run_times": {"this_property": ["Our DFT code, r²SCAN single point with Bader charges (5 atoms, 1,296 k-points): 38 s on 4 vCPUs (Intel Xeon)."]}}